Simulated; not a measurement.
{"material": "amorphous SiO₂/largely crystalline HfO₂ with an oxide layer of 75% Ge and 25% Y", "family": "dipole layers between amorphous silica and largely crystalline hafnia", "design": {"dopant": "Ge", "codopant": "Y", "share": 25}, "added_cations_1e14_per_cm2": {"Ge": 5.44, "Y": 1.81}, "method": "Learned potentials made this structure. NEP89 quenched the two films, and PET-MAD relaxed them, and then, with every mass set to 25 u, melted the middle of the stack at 5000 K, held it at 3200 K for 4.5 ps, cooled it to 1400 K in 9 ps and then to 100 K, and relaxed it. r²SCAN at 500 eV (PAW, Γ point, dipole correction) then relaxed it for up to 12 steps, towards 0.12 eV/Å. Atoms tagged 0 stayed where the potentials put them, and those tagged 2 moved as one body. The undoped stacks' and crystalline oxides' values were calculated beforehand in the DFT code, with the same PAW files. A threshold shift is the vacuum step of a blank, which is the same stack with a layer of HfO₂, less this stack's.", "check_against_measurements": "This method missed its check: for six elements, differences between mean shifts were 0.32 V off, where 0.25 was allowed and predicting no change gives 0.44. That supports a large change's direction, and not its size. The other quantities are unchecked. No measured shift was compared for Ge. Measured with Y alone, in other stacks: −0.14 V for 0.1 nm of its oxide, and −0.22 V for 0.7 nm (Zheng et al., IEEE Transactions on Electron Devices, 2022).", "limits": "There is no silicon channel, gate metal or fixed charge, and the layer was put at the interface by hand. The potentials have no explicit long-range electrostatics. PET-MAD's energies favour large dipoles more than r²SCAN's do, so it probably exaggerates differences between layers. The slab's free faces can set its gap. The melt's height is fixed by an assumed volume for each oxide, which the added thickness mostly repeats.", "note": "This is one small glass. Its step scatters from glass to glass by 0.6 to 1.2 V, depending on the layer, so only the mean of many is a prediction. A state's shares are as the DFT code divides it among the atoms, and another division would give other shares.", "zero_of_the_shifts": "The blank only adds HfO₂ to HfO₂, which should shift nothing, yet its vacuum step lies 0.26 ± 0.05 V from that of the stack with no layer, for an unknown cause. So the zero of these shifts is unsure by about that much, and those from the blank were mostly more negative than the measured ones. This layer's mean shift is negative from the blank and positive from the stack with no layer, so the calculation doesn't show which way it moves a threshold.", "threshold_shift_of_all_cells_V": {"mean": -0.084, "standard_error": 0.071, "cells": 126, "mean_from_the_stack_with_no_layer": 0.177}, "r2SCAN": {"vacuum_step_hafnia_less_silica_eV": -0.804, "slab_gap_eV": 3.954, "highest_filled_state_shares": {"O": 0.96, "Si": 0.0, "Hf": 0.04, "Ge": 0.0, "Y": 0.0}, "lowest_empty_state_shares": {"O": 0.59, "Si": 0.05, "Hf": 0.06, "Ge": 0.23, "Y": 0.06}, "threshold_shift_V": -0.222, "largest_force_left_eV_per_angstrom": 1.057, "dopants": {"Ge": {"effective_coordination_number": 4.28, "oxygen_bond_angstrom": 1.787, "share_of_its_oxygens_on_Si": 0.27, "share_of_its_oxygens_on_Hf": 0.5}, "Y": {"effective_coordination_number": 5.57, "oxygen_bond_angstrom": 2.272, "share_of_its_oxygens_on_Si": 0.17, "share_of_its_oxygens_on_Hf": 0.58}}, "Si_O_Si_bridges": 43, "oxygens_on_one_Si": 10, "O_O_bonds": 0}, "structure_from_the_learned_potentials": {"cell_angstrom": [10.5, 10.5, 29.0], "elements": "O Si O Si O O O O O O Si O Si O O O O Si O Si O O O Si O O Si O O O O Si Si Si O O Si O Si O O O O O O O Si Si Si O Si O Si Si O Si O O O O Si O Si Si O O O O O O Si O O Hf O O O O O O O Hf O O Hf O O Hf Hf Hf Hf O O O O O Hf O O O O O Hf O Hf Hf Hf O Hf O Hf Hf O O O Hf O Hf Hf O O O O Hf O O O O O O Hf O O Hf O O Hf O O Hf Hf O O O O O O O O O O Ge Ge Ge O O Ge O Y O Y Ge Ge O O O O", "tags": "10001100010110110101101110011001111100011100111000100111100001000000010011211212221112221112221121211221212112211211211221221222211222112112221111111111111111111111111", "positions_angstrom": [[1.028, 3.175, 10.216], [8.499, 0.38, 6.386], [6.005, 5.307, 7.979], [9.253, 5.872, 6.921], [6.722, 2.439, 12.007], [6.885, 3.972, 10.013], [2.183, 1.842, 8.167], [8.112, 10.235, 7.829], [0.698, 2.908, 6.247], [6.303, 9.181, 9.629], [9.8, 2.844, 7.094], [8.992, 5.762, 10.479], [0.98, 1.859, 9.264], [5.594, 0.103, 7.36], [2.965, 10.484, 14.064], [0.114, 4.624, 12.296], [1.512, 9.627, 7.836], [6.226, 9.224, 11.275], [10.091, 1.973, 8.43], [9.82, 6.846, 9.628], [4.317, 4.057, 9.714], [7.318, 10.379, 5.374], [6.816, 1.166, 9.586], [3.887, 4.631, 11.193], [7.293, 10.408, 11.826], [7.854, 5.862, 6.089], [1.434, 7.113, 6.072], [10.046, 9.76, 12.567], [2.756, 8.291, 9.79], [1.994, 0.681, 5.806], [9.397, 4.352, 7.46], [10.337, 8.255, 11.923], [9.267, 5.518, 12.052], [1.155, 3.451, 11.813], [8.381, 5.835, 17.583], [2.863, 9.998, 18.392], [5.011, 2.874, 6.171], [5.503, 6.865, 5.871], [4.252, 7.87, 5.879], [9.765, 8.3, 10.39], [1.413, 7.9, 11.977], [0.939, 0.552, 10.264], [9.069, 6.907, 8.185], [4.816, 9.271, 5.163], [0.874, 6.381, 9.929], [3.286, 6.128, 11.079], [6.709, 4.025, 11.653], [2.5, 8.381, 8.227], [2.096, 2.129, 6.562], [8.59, 2.023, 6.364], [2.104, 7.131, 10.713], [5.71, 4.23, 5.59], [5.738, 3.947, 8.855], [0.544, 7.299, 16.404], [6.833, 7.861, 15.469], [7.454, 1.338, 11.076], [9.596, 7.531, 15.715], [1.685, 7.072, 7.692], [0.053, 6.23, 5.953], [9.991, 10.393, 6.08], [1.025, 9.971, 6.306], [5.272, 4.66, 12.047], [6.66, 10.376, 8.542], [6.28, 5.552, 6.378], [3.852, 8.416, 7.346], [5.303, 1.534, 5.289], [3.381, 3.003, 6.137], [5.571, 2.79, 7.716], [1.128, 8.597, 5.477], [0.786, 2.061, 12.625], [5.718, 0.02, 5.737], [2.946, 6.941, 5.386], [9.15, 7.963, 18.977], [8.098, 7.771, 17.185], [6.314, 9.143, 22.017], [6.096, 10.355, 17.789], [1.07, 7.79, 19.708], [6.312, 3.896, 22.018], [4.568, 2.283, 19.324], [8.065, 3.57, 23.829], [8.064, 8.822, 23.83], [4.562, 5.011, 22.312], [0.509, 6.195, 17.62], [1.239, 2.523, 19.622], [9.663, 2.005, 20.015], [9.813, 9.144, 22.014], [1.071, 1.128, 23.777], [8.063, 10.259, 22.304], [0.814, 2.91, 17.633], [2.783, 1.104, 19.628], [7.897, 3.923, 18.032], [9.816, 1.17, 21.823], [4.565, 1.128, 23.776], [2.81, 3.897, 22.019], [7.889, 0.725, 15.455], [9.046, 1.618, 11.122], [4.565, 10.258, 22.305], [3.365, 6.923, 17.934], [1.061, 3.568, 23.837], [1.007, 0.01, 20.222], [6.822, 8.071, 12.204], [6.314, 6.42, 21.827], [2.813, 7.674, 23.408], [9.859, 3.923, 18.887], [2.813, 2.421, 23.404], [4.529, 3.1, 17.556], [9.814, 2.424, 23.405], [4.27, 8.887, 16.397], [0.143, 9.331, 18.762], [1.059, 8.821, 23.831], [1.063, 5.009, 22.311], [9.949, 6.082, 19.426], [9.036, 9.76, 17.207], [2.816, 1.174, 21.817], [8.174, 0.24, 20.139], [2.683, 6.568, 19.812], [4.559, 3.568, 23.832], [6.004, 6.148, 19.634], [4.62, 8.931, 18.482], [9.816, 3.893, 22.018], [8.056, 1.131, 23.774], [1.162, 5.255, 20.224], [1.07, 6.381, 23.781], [1.062, 10.26, 22.304], [7.95, 5.41, 20.091], [2.818, 6.424, 21.824], [2.812, 9.149, 22.022], [9.813, 6.42, 21.827], [8.065, 6.38, 23.782], [9.174, 2.813, 16.769], [6.427, 1.105, 19.536], [6.312, 1.171, 21.818], [4.565, 8.818, 23.83], [6.314, 7.672, 23.409], [6.309, 7.629, 18.232], [4.482, 7.691, 20.041], [9.814, 7.676, 23.406], [7.901, 4.764, 12.494], [4.624, 1.61, 16.082], [6.311, 2.423, 23.402], [8.065, 5.01, 22.309], [4.564, 6.378, 23.786], [2.752, 4.291, 17.015], [4.747, 10.402, 20.114], [0.542, 1.268, 16.033], [4.564, 6.021, 15.69], [4.772, 9.803, 11.771], [1.773, 6.703, 15.476], [10.164, 1.104, 18.307], [2.614, 1.918, 17.635], [5.871, 10.287, 14.477], [9.343, 0.958, 16.579], [5.059, 7.682, 15.379], [10.476, 0.808, 11.71], [6.586, 2.255, 17.446], [7.77, 2.71, 19.714], [6.204, 0.795, 16.189], [2.729, 3.815, 12.008], [2.528, 0.092, 16.182], [5.891, 4.625, 18.136], [7.749, 9.115, 13.868], [4.397, 9.768, 13.508], [2.998, 5.968, 16.512], [4.455, 8.022, 13.788], [1.03, 8.786, 16.975], [4.361, 5.165, 20.212], [9.516, 7.052, 12.709]]}, "structure_after_r2SCAN": {"cell_angstrom": [10.5, 10.5, 29.0], "elements": "O Si O Si O O O O O O Si O Si O O O O Si O Si O O O Si O O Si O O O O Si Si Si O O Si O Si O O O O O O O Si Si Si O Si O Si Si O Si O O O O Si O Si Si O O O O O O Si O O Hf O O O O O O O Hf O O Hf O O Hf Hf Hf Hf O O O O O Hf O O O O O Hf O Hf Hf Hf O Hf O Hf Hf O O O Hf O Hf Hf O O O O Hf O O O O O O Hf O O Hf O O Hf O O Hf Hf O O O O O O O O O O Ge Ge Ge O O Ge O Y O Y Ge Ge O O O O", "tags": "10001100010110110101101110011001111100011100111000100111100001000000010011211212221112221112221121211221212112211211211221221222211222112112221111111111111111111111111", "positions_angstrom": [[1.02, 3.122, 10.245], [8.499, 0.38, 6.386], [6.005, 5.307, 7.979], [9.253, 5.872, 6.921], [6.717, 2.357, 11.995], [6.894, 3.953, 10.004], [2.183, 1.842, 8.167], [8.112, 10.235, 7.829], [0.698, 2.908, 6.247], [6.314, 9.11, 9.536], [9.8, 2.844, 7.094], [9.001, 5.693, 10.527], [0.977, 1.829, 9.265], [5.594, 0.103, 7.36], [2.74, 9.184, 13.816], [0.126, 4.53, 12.317], [1.512, 9.627, 7.836], [6.248, 8.95, 11.185], [10.091, 1.973, 8.43], [9.793, 6.768, 9.636], [4.325, 3.936, 9.71], [7.318, 10.379, 5.374], [6.793, 1.138, 9.596], [3.89, 4.526, 11.177], [7.029, 10.259, 11.818], [7.854, 5.862, 6.089], [1.434, 7.113, 6.072], [10.224, 9.645, 12.574], [2.667, 8.244, 9.798], [1.994, 0.681, 5.806], [9.397, 4.352, 7.46], [10.37, 8.141, 11.966], [9.278, 5.397, 12.091], [1.171, 3.358, 11.847], [8.014, 3.907, 17.393], [2.342, 8.138, 17.969], [5.011, 2.874, 6.171], [5.503, 6.865, 5.871], [4.252, 7.87, 5.879], [9.777, 8.191, 10.446], [1.385, 7.58, 11.955], [0.931, 0.511, 10.235], [9.069, 6.907, 8.185], [4.816, 9.271, 5.163], [0.837, 6.248, 9.806], [3.274, 5.983, 10.86], [6.711, 3.934, 11.639], [2.5, 8.381, 8.227], [2.096, 2.129, 6.562], [8.59, 2.023, 6.364], [2.059, 6.969, 10.604], [5.71, 4.23, 5.59], [5.738, 3.947, 8.855], [0.184, 4.932, 16.105], [6.495, 6.23, 15.071], [7.382, 1.166, 11.126], [9.246, 5.099, 15.426], [1.685, 7.072, 7.692], [0.053, 6.23, 5.953], [9.991, 10.393, 6.08], [1.025, 9.971, 6.306], [5.273, 4.568, 12.036], [6.66, 10.376, 8.542], [6.28, 5.552, 6.378], [3.852, 8.416, 7.346], [5.303, 1.534, 5.289], [3.381, 3.003, 6.137], [5.571, 2.79, 7.716], [1.128, 8.597, 5.477], [0.8, 1.952, 12.619], [5.718, 0.02, 5.737], [2.946, 6.941, 5.386], [8.842, 6.086, 18.459], [7.763, 5.794, 16.729], [5.851, 7.119, 21.687], [5.661, 8.517, 17.477], [0.645, 5.716, 19.351], [5.848, 1.872, 21.688], [4.123, 0.348, 19.193], [7.601, 1.546, 23.499], [7.601, 6.798, 23.5], [4.099, 2.987, 21.982], [0.209, 3.746, 17.319], [0.65, 0.502, 19.373], [9.144, -0.076, 19.68], [9.35, 7.12, 21.683], [0.607, -0.896, 23.446], [7.599, 8.235, 21.973], [0.362, 1.368, 17.473], [2.283, -0.818, 19.322], [7.472, 2.044, 17.899], [9.353, -0.854, 21.492], [4.101, -0.896, 23.446], [2.347, 1.873, 21.689], [7.51, -0.704, 15.276], [8.986, 1.381, 11.189], [4.101, 8.234, 21.974], [3.034, 5.117, 17.565], [0.598, 1.544, 23.507], [0.622, -2.052, 19.885], [6.934, 7.724, 11.944], [5.85, 4.396, 21.497], [2.349, 5.65, 23.078], [9.354, 1.979, 18.822], [2.349, 0.397, 23.074], [4.132, 1.322, 17.482], [9.35, 0.4, 23.074], [3.838, 7.16, 15.997], [-0.058, 7.292, 18.297], [0.595, 6.797, 23.501], [0.6, 2.985, 21.981], [9.523, 4.156, 19.159], [8.708, 7.738, 16.156], [2.352, -0.85, 21.486], [7.646, -1.778, 19.851], [2.302, 4.514, 19.446], [4.096, 1.544, 23.502], [5.575, 4.316, 19.322], [4.173, 7.005, 18.097], [9.353, 1.869, 21.688], [7.593, -0.893, 23.444], [0.758, 3.237, 19.889], [0.606, 4.357, 23.45], [0.599, 8.236, 21.973], [7.497, 3.49, 19.793], [2.354, 4.4, 21.494], [2.348, 7.125, 21.692], [9.349, 4.396, 21.497], [7.602, 4.356, 23.452], [8.907, 1.028, 16.672], [5.936, -0.844, 19.305], [5.848, -0.853, 21.488], [4.101, 6.794, 23.5], [5.851, 5.648, 23.078], [5.941, 5.777, 17.89], [4.034, 5.749, 19.695], [9.35, 5.652, 23.076], [7.891, 4.675, 12.511], [4.182, -0.084, 15.962], [5.848, 0.399, 23.072], [7.602, 2.986, 21.979], [4.1, 4.354, 23.456], [2.679, 2.552, 16.72], [4.248, 8.395, 19.763], [0.23, -0.434, 15.804], [4.296, 4.452, 15.112], [4.673, 9.062, 11.672], [1.422, 4.478, 15.116], [9.576, -1.088, 18.002], [2.156, 0.261, 17.495], [5.558, 8.769, 14.397], [9.048, -0.836, 16.275], [4.727, 6.143, 14.875], [10.484, 0.683, 11.709], [6.169, 0.449, 17.314], [7.29, 0.745, 19.534], [5.8, -0.852, 16.037], [2.745, 3.732, 12.029], [2.272, -1.393, 15.874], [5.513, 2.837, 17.854], [7.578, 7.869, 14.011], [4.175, 8.504, 13.247], [2.865, 4.169, 16.082], [4.237, 6.736, 13.304], [0.657, 6.402, 16.685], [3.926, 3.197, 19.828], [9.501, 6.951, 12.808]]}, "run_times": ["melt and quench of 2 cells with the learned potential PET-MAD, 64 runs (167 atoms): 2,322 to 6,673 s each on 4 vCPUs (AMD EPYC, Intel Xeon).", "r²SCAN relaxation, 127 runs (167 atoms): 107 to 737 s each on 16 vCPUs (AMD EPYC, Intel Xeon).", "HSE06 single point, 4 runs (167 atoms): 471 to 529 s each on 16 vCPUs (AMD EPYC)."]}